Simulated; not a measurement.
{"formula": "CsTcF5", "space_group": "Pmc2_1", "property": "refractive index and optical absorption", "method": {"name": "r²SCAN by independent particles, moved to HSE06's gap, without excitons, local fields, phonons or spin–orbit coupling", "program": "dft", "known_error": "We have no test on magnets, and in our tests on 54 other crystals with direct gaps over 1.2 eV, it missed the refractive index measured below the gap by 3% on average."}, "notes": ["In a magnet one shift for all transitions is crude, and those within an ion's own shell, which colour many such crystals, are missing.", "The onsets share the error of HSE06's gap. In our one test on a magnet of a 4d or 5d metal HSE06's gap was about 2 eV wider than the measured one, and in 44 magnetic insulators of 3d metals it missed by 0.7 eV on average.", "Coordinates of k are in the reciprocal axes of the conventional cell.", "The remaining notes are on the crystal's structure and ground state.", "r²SCAN can choose the wrong magnetic order, or give one to a crystal that really has none."], "caution": "The crystal's structure or ground state is in some doubt; see the notes after the results.", "structure": {"cell": {"a": 5.689, "b": 8.308, "c": 11.002}, "sites": [["Cs", "2a", 0, 0.1076, 0], ["Cs", "2b", 0.5, 0.3367, 0.334], ["Tc", "2a", 0, 0.432, 0.615], ["Tc", "2b", 0.5, 0.1473, 0.7285], ["F", "2a", 0, 0.2531, 0.5052], ["F", "2a", 0, 0.394, 0.2307], ["F", "2b", 0.5, 0.1271, 0.5549], ["F", "2b", 0.5, 0.1802, 0.9006], ["F", "4c", 0.2382, 0.4627, 0.0263], ["F", "4c", 0.2506, 0.3225, 0.7188], ["F", "4c", 0.2616, 0.0108, 0.2429]], "relaxed_in": "r²SCAN", "starting_structure": "a guess, made by putting other elements into another crystal's structure, and relaxing or resizing it with learned potentials"}, "values": {"refractive_index_at_long_wavelengths": 1.56, "electronic_permittivity": 2.42, "refractive_index_at_589_nm": 1.57, "refractive_index_at_589_nm_by_polarisation": {"along a": 1.57, "along b": 1.57, "along c": 1.58}, "birefringence_at_long_wavelengths": 0.008, "birefringence_at_589_nm": 0.006, "abbe_number": 46, "onset_of_direct_absorption_at_1_per_μm_eV": 4.23, "onset_above_band_gap_eV": 0.0, "onset_of_direct_absorption_at_10_per_μm_eV": 4.49, "direct_absorption_at_589_nm_per_μm": 0, "efficiency_of_an_ideal_solar_cell_0.5_μm_thick_by_direct_absorption_percent": 0.0}, "ground_state": {"method": "r²SCAN", "program": "dft", "energy_above_hull_meV_per_atom": 0, "magnetic_order": "antiferromagnetic"}, "notes_on_the_results": {"notes": ["Every transition is moved up by 1.62 eV, which makes the least direct gap 4.23 eV, as in HSE06. That is also its band gap.", "The transition across r²SCAN's least direct gap, at the zone-boundary point k = (0, 0.5, 0), is weak: its Kane energy 2|p|²/m is 0.02 eV, as a mean over polarisations (0.02 along a, 0.03 along b and 0.00 along c). That is summed over the 4 transitions within about 0.03 eV of the lowest. No transition at that point up to 3.0 eV higher has a mean Kane energy of 1 eV.", "The polarisations' onsets lie close together: their spread, from where one reaches 1 per μm to where all do, is 0.04 eV.", "Up to 11 eV, the mean ε₂, smoothed by 0.1 eV, has 5 peaks, of which the lowest in energy and the most prominent are 0.53 at 4.6 eV, 3.0 at 7.4 eV, 2.9 at 9.8 eV and 2.8 at 10.5 eV.", "The remaining notes are on the crystal's structure and ground state.", "The crystal's relaxation moved far from the starting structure.", "Learned potentials relaxed some other structures of this formula and put them higher, and DFT didn't calculate them, so one may still be lower.", "Without a U, the gap in r²SCAN of a compound with moments on an open d shell can be several times too narrow."]}, "run_times": {"this_property": ["HSE06 single point with band energies (28 atoms, 18 k-points, bands at 6 k-points, spin-polarised): 90 s on 16 vCPUs (Intel Xeon).", "r²SCAN single point with independent-particle optics (28 atoms, 90 k-points, 45-point k-mesh for the optics, 240 bands, k·p interpolation between the k-points, spin-polarised): 2.8 min on 16 vCPUs (Intel Xeon).", "r²SCAN single point with independent-particle optics (28 atoms, 90 k-points, 1 k-point for the optics, 69 empty bands, spin-polarised): 4.9 min on 16 vCPUs (Intel Xeon).", "Together these used 2.4 vCPU-hours."]}}